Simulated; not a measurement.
{"formula": "Ba2CeMoO6", "space_group": "I4/m", "property": "effective masses", "method": {"name": "r²SCAN+U without spin–orbit coupling or phonons, as the bare bands' conductivity masses, averaged over each edge's carriers at 300 K", "program": "The DFT code and BoltzTraP2 26.3.1"}, "notes": ["A carrier's mass is the harmonic mean over directions.", "The distance to the next band is the least at one k-point, among the states within 0.1 eV of the edge.", "The moments are held in their order, which a real crystal may have lost at 300 K. Another order, even of nearly the same energy, can halve or double a heavy mass.", "Values are capped at 50 mₑ. A heavier mass is only rough, and the interpolation's noise can make it far too light.", "These masses can depend strongly on the U, and with the same U two codes differed by a quarter in one of our tests. Real carriers in such a crystal may hop as small polarons, which are left out.", "The remaining notes are on the crystal's structure and ground state.", "The gap in r²SCAN+U may be too narrow, but a U on Mo or W can also open a gap in a crystal that is really a metal.", "r²SCAN+U can choose the wrong magnetic order, or give one to a crystal that really has none."], "caution": "Some of these results are doubtful; see the notes after them.", "structure": {"cell": {"a": 5.975, "c": 8.633}, "sites": [["Ba", "4d", 0, 0.5, 0.25], ["Ce", "2a", 0, 0, 0], ["Mo", "2b", 0, 0, 0.5], ["O", "4e", 0, 0, 0.2561], ["O", "8h", 0.2298, 0.2988, 0]], "relaxed_in": "r²SCAN+U (U = 1 eV on Ce and 2.7 eV on Mo)", "starting_structure": "a calculated one, made by putting other elements into a structure from the Materials Project or the Crystallography Open Database and relaxing it with the learned potential PET-OMat"}, "values": {"electron_mass_mₑ": 6.3, "electron_masses_by_direction_mₑ": {"in the ab plane": 4.2, "along c": "over 50"}, "electron_density_of_states_mass_mₑ": 14, "effective_density_of_conduction_states_at_300_K_per_cm3": 1.3e+21, "distance_to_the_next_conduction_band_of_its_spin_eV": 0.0, "hole_mass_mₑ": 10, "hole_masses_by_direction_mₑ": {"in the ab plane": 12, "along c": 8.1}, "hole_density_of_states_mass_mₑ": 13, "effective_density_of_valence_states_at_300_K_per_cm3": 1.2e+21, "distance_to_the_next_valence_band_of_its_spin_eV": 0.0}, "ground_state": {"method": "r²SCAN+U", "program": "dft", "energy_above_hull_meV_per_atom": 8, "magnetic_order": "antiferromagnetic"}, "notes_on_the_results": {"notes": ["Electrons: 4.19 mₑ in the ab plane and 920 along c, with a harmonic mean of 6.28. Their density-of-states mass, with all bands and valleys, is 13.8 mₑ. At the edge's own wavevector, the next band of its spin lies 0.10 eV higher. Among the states within 0.1 eV of the edge, that vertical distance falls to zero.", "Two bands of one spin meet at the valence top, to within 5 meV.", "The conduction band may be cerium's 4f, which r²SCAN misplaces.", "The magnetic cell is twice as large as the crystal's primitive cell. That folds the bands, so the next band can be the same one, brought from another wavevector.", "The interpolation failed our checks on a uniform k-mesh of 192 points, so these masses are from one of 480, with any finer points near the band edges.", "The remaining notes are on the crystal's structure and ground state.", "The crystal's relaxation began in space group P-1 with 10 atoms in the primitive cell, and ended within 0.03 Å of the higher symmetry of space group I4/m."], "on_the_method": {"known_error": "We have no test on magnets or on bands as narrow as its electrons' and holes', whose masses depend strongly on the functional and the U, and whose real carriers often hop as small polarons."}}, "run_times": {"this_property": ["r²SCAN+U single point with band energies, 11 runs (20 atoms, 126 k-points, spin-polarised): from 54 s (bands at 98 k-points) to 4.5 min (bands at 406 k-points) on 16 vCPUs, summing to 24 min.", "BoltzTraP2, band interpolation and Boltzmann transport (20 atoms, 24 bands, 359 irreducible k-points): 5 s on 4 vCPUs (AMD EPYC).", "BoltzTraP2, band interpolation and Boltzmann transport (20 atoms, 24 bands, 1,785 irreducible k-points): 30 s on 32 vCPUs (AMD EPYC).", "Together these used 6.7 vCPU-hours."]}}